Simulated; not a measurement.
{"material": "amorphous Hf₅₉Si₁₈Al₁₅Ti₈ oxide", "family": "amorphous high-κ oxides", "design": {"base": "Hf", "second": "Al", "second_percent": 15, "third": "Si", "third_percent": 18, "fourth": "Ti", "fourth_percent": 8, "nitrogen": 0}, "nominal_atomic_percent": {"Al": 5.13, "Hf": 20.17, "O": 65.81, "Si": 6.15, "Ti": 2.74}, "method": "One cell of this glass, which learned potentials quenched from the melt and DFT then relaxed. One cell's values scatter about the glass's. Springs kept the hot anions from pairing. So fast a quench leaves more disorder than a real glass has, and the composition may really crystallise or unmix. VASP then calculated the cells in r²SCAN+rVV10 at one k-point, without spin. A cell counts as relaxed if no force is over 0.15 eV/Å. A learned potential proposes how the ions follow a strain or a field, and directions in which it slides are pinned. That can leave one cell's modulus a fifth too high. The moduli are Voigt's averages, an upper bound. Neighbours are counted within 1.32 times the cation's usual distance to its three nearest anions, and their means are over the cations. The mean bond length averages each kind of bond's median. The formation energy is from the elements' crystals and molecules, whose runs had their own cutoff and k-meshes, with no correction. The electrons' responses are plain r²SCAN's. The spectrum is of independent electrons on a finer mesh, with the empty bands raised by HSE06's shift. Tauc's line is fitted where α is 30,000 to 200,000 per cm, and no gap is given where it ends well below the cells' lowest transitions. The index is at 633 nm, from ε∞ in a finite field, with that spectrum's dispersion.", "check_against_measurements": {"summary": "Against measurements on dense films and bulk glasses of oxides and oxynitrides, this method's mean error, and its root-mean-square error in a change, were: density 1% low and 5% (45 cases); Young's modulus 18% low and 21% (29 cases); index 1% high and 3% (34 cases); dielectric constant κ 3% low and 37% (76 cases); Tauc gap 13% low and 23% (31 cases, and 1 with no value). Over amorphous materials of all sorts, they were 1% high and 2% for 50 bond lengths, and 1% high and 13% for 53 coordination numbers. No formation energy or thermal conductivity was compared.", "properties": {"density": {"bar": "met", "least_change_taken_as_resolved": "12%"}, "Young's modulus": {"bar": "missed, with an error in a change of 21% (23% among films), against a bar of 11% and 64% for predicting no change", "least_change_taken_as_resolved": "26%"}, "refractive index": {"bar": "missed, with an error in a change of 4.1% among films, against a bar of 3.5% and 19% for predicting no change", "least_change_taken_as_resolved": "7%"}, "dielectric constant κ": {"bar": "missed, with an error in a change of 37% (45% among films), against a bar of 15% and 90% for predicting no change", "least_change_taken_as_resolved": "57%"}, "Tauc gap": {"bar": "missed, with an error in a change of 23%, against a bar of 9% and 39% for predicting no change", "least_change_taken_as_resolved": "26%"}, "mean bond length": {"bar": "missed, with an error in a change of 2.7% among films, against a bar of 2% and 22% for predicting no change", "least_change_taken_as_resolved": "4%"}, "mean coordination number": {"bar": "missed, with an error in a change of 13% (15% among films), against a bar of 10% and 69% for predicting no change", "least_change_taken_as_resolved": "17%"}}}, "atoms_in_the_cell": {"Al": 6, "Hf": 20, "O": 67, "Si": 6, "Ti": 3}, "density_g_per_cm3": 6.688, "youngs_modulus_gpa": 129.788, "mean_coordination": 5.571, "mean_bond_length_angstrom": 1.995, "formation_energy_ev_per_atom": -3.483, "static_dielectric_constant": 14.098, "refractive_index": 1.927, "tauc_gap_ev": 4.688, "bulk_modulus_gpa": 97.467, "shear_modulus_gpa": 50.775, "electronic_dielectric_constant": 3.618, "hse06_gap_between_levels_at_gamma_ev": 4.562, "failures": [], "structure_from_the_learned_potential": {"cubic_cell_side_angstrom": 10.854, "positions_angstrom": {"Al": [[10.724, 10.177, 3.529], [3.876, 3.896, 1.84], [6.64, 3.121, 2.796], [8.318, 3.342, 5.535], [2.42, 6.596, 3.165], [9.734, 1.397, 9.926]], "Hf": [[0.339, 9.962, 9.374], [3.775, 4.047, 4.871], [5.333, 8.602, 2.537], [1.313, 4.672, 7.068], [6.691, 9.462, 5.459], [0.845, 2.221, 4.57], [5.802, 1.917, 7.275], [9.409, 0.641, 6.455], [1.233, 2.249, 0.765], [3.257, 8.136, 0.167], [4.276, 7.003, 6.027], [8.719, 8.736, 8.29], [6.748, 3.012, 10.439], [5.708, 7.624, 9.092], [3.715, 9.857, 7.546], [1.094, 8.204, 6.031], [7.141, 5.168, 8.025], [4.367, 0.69, 10.757], [0.043, 7.256, 0.368], [7.313, 6.034, 4.474]], "O": [[7.718, 2.077, 6.661], [0.609, 2.328, 2.646], [1.419, 8.941, 10.739], [9.69, 7.984, 1.773], [5.472, 6.188, 7.588], [3.208, 5.304, 6.394], [6.051, 0.985, 9.389], [1.847, 10.777, 8.287], [10.102, 5.55, 10.72], [4.917, 3.277, 3.123], [8.084, 0.157, 4.843], [6.495, 6.838, 2.647], [5.112, 3.104, 6.006], [1.938, 6.48, 0.264], [5.019, 2.487, 0.504], [7.818, 7.037, 8.196], [2.977, 1.817, 4.721], [3.071, 4.958, 3.106], [0.523, 6.497, 6.555], [3.722, 9.921, 1.18], [9.177, 6.247, 3.756], [10.488, 9.421, 7.272], [3.457, 7.674, 2.209], [7.573, 7.736, 5.469], [2.469, 3.831, 0.719], [8.321, 4.065, 9.436], [7.552, 3.902, 4.053], [10.086, 1.195, 8.219], [2.502, 7.353, 4.766], [10.513, 3.011, 10.405], [2.629, 1.725, 9.933], [1.545, 3.971, 5.131], [9.888, 2.577, 5.449], [3.891, 6.819, 9.61], [1.665, 2.518, 7.354], [0.069, 0.3, 5.013], [6.594, 5.947, 10.056], [10.64, 8.513, 4.238], [5.248, 5.648, 4.851], [5.978, 3.488, 8.614], [7.249, 1.518, 2.667], [5.097, 8.36, 4.558], [7.027, 9.105, 9.479], [7.873, 10.154, 7.093], [4.144, 9.528, 9.549], [2.294, 4.654, 8.855], [2.729, 10.235, 5.751], [4.555, 5.175, 0.779], [6.96, 4.176, 1.314], [10.255, 8.075, 9.505], [5.452, 7.817, 0.544], [8.158, 1.62, 10.701], [9.137, 10.337, 9.762], [6.101, 10.577, 0.786], [10.492, 4.54, 8.194], [0.293, 0.631, 10.753], [2.713, 8.142, 7.285], [9.354, 10.696, 2.594], [3.927, 1.127, 7.889], [0.748, 6.666, 2.595], [6.856, 9.752, 3.264], [2.923, 1.288, 1.566], [5.347, 8.69, 7.163], [1.424, 10.25, 2.741], [5.148, 0.256, 5.824], [7.972, 4.925, 6.252], [4.018, 10.62, 3.479]], "Si": [[3.717, 0.384, 4.971], [10.202, 7.302, 3.166], [9.92, 4.365, 9.66], [2.864, 10.716, 2.326], [7.917, 0.185, 3.212], [2.379, 1.505, 8.331]], "Ti": [[6.167, 5.967, 0.955], [7.255, 10.733, 10.323], [2.99, 5.244, 10.297]]}}, "structure_relaxed_by_dft": {"cubic_cell_side_angstrom": 10.83, "positions_angstrom": {"Al": [[10.706, 10.161, 3.521], [3.902, 3.834, 1.795], [6.647, 3.121, 2.806], [8.317, 3.344, 5.544], [2.418, 6.563, 3.143], [9.708, 1.383, 9.93]], "Hf": [[0.324, 9.952, 9.341], [3.773, 4.046, 4.839], [5.328, 8.57, 2.541], [1.303, 4.674, 7.027], [6.685, 9.448, 5.465], [0.859, 2.215, 4.578], [5.794, 1.915, 7.258], [9.406, 0.634, 6.459], [1.217, 2.251, 0.764], [3.248, 8.112, 0.165], [4.258, 6.991, 6.025], [8.681, 8.716, 8.264], [6.718, 3.02, 10.422], [5.71, 7.597, 9.084], [3.709, 9.832, 7.542], [1.091, 8.203, 5.994], [7.104, 5.142, 8.008], [4.339, 0.694, 10.733], [0.047, 7.249, 0.357], [7.301, 6.03, 4.489]], "O": [[7.718, 2.083, 6.667], [0.621, 2.318, 2.652], [1.409, 8.912, 10.7], [9.632, 7.949, 1.752], [5.45, 6.167, 7.564], [3.199, 5.29, 6.38], [6.014, 1.004, 9.387], [1.842, 10.743, 8.255], [10.085, 5.545, 10.679], [4.926, 3.268, 3.123], [8.096, 0.141, 4.843], [6.481, 6.822, 2.66], [5.119, 3.097, 5.977], [1.94, 6.457, 0.26], [4.966, 2.522, 0.52], [7.761, 7.018, 8.224], [2.981, 1.801, 4.7], [3.074, 4.929, 3.069], [0.511, 6.499, 6.526], [3.703, 9.899, 1.159], [9.159, 6.222, 3.754], [10.438, 9.424, 7.236], [3.454, 7.662, 2.206], [7.593, 7.731, 5.5], [2.47, 3.814, 0.695], [8.291, 4.046, 9.419], [7.552, 3.905, 4.062], [10.102, 1.176, 8.23], [2.491, 7.327, 4.743], [10.485, 3.001, 10.383], [2.615, 1.718, 9.893], [1.548, 3.981, 5.094], [9.883, 2.57, 5.463], [3.885, 6.8, 9.58], [1.648, 2.507, 7.292], [0.088, 0.288, 5.009], [6.548, 5.88, 10.034], [10.61, 8.494, 4.215], [5.237, 5.643, 4.838], [5.94, 3.481, 8.596], [7.233, 1.512, 2.679], [5.095, 8.341, 4.566], [7.007, 9.095, 9.469], [7.824, 10.172, 7.111], [4.133, 9.521, 9.537], [2.279, 4.64, 8.82], [2.732, 10.192, 5.728], [4.543, 5.183, 0.795], [6.949, 4.159, 1.324], [10.211, 8.073, 9.471], [5.454, 7.799, 0.537], [8.129, 1.626, 10.691], [9.103, 10.331, 9.741], [6.07, 10.571, 0.795], [10.46, 4.529, 8.159], [0.295, 0.618, 10.751], [2.703, 8.124, 7.264], [9.339, 10.665, 2.577], [3.911, 1.128, 7.841], [0.748, 6.668, 2.562], [6.844, 9.727, 3.267], [2.919, 1.291, 1.557], [5.343, 8.672, 7.165], [1.429, 10.209, 2.738], [5.153, 0.254, 5.804], [7.964, 4.929, 6.248], [4.028, 10.582, 3.459]], "Si": [[3.724, 0.37, 4.953], [10.169, 7.281, 3.144], [9.895, 4.35, 9.629], [2.861, 10.69, 2.315], [7.908, 0.177, 3.211], [2.359, 1.501, 8.288]], "Ti": [[6.159, 5.955, 0.966], [7.231, 10.719, 10.31], [2.986, 5.224, 10.261]]}}, "run_times": ["melt and quench on the learned potential PET-MAD-S 1.6 (with VASP's single points, to correct its pressure), 6 runs (97 to 102 atoms): 3,340 to 4,161 s each on 4 vCPUs (Intel Xeon).", "r²SCAN+rVV10 relaxation in VASP, 6 runs (97 to 102 atoms): 476 to 1,148 s each on 16 vCPUs (AMD EPYC, Intel Xeon).", "r²SCAN response to a field in VASP, 4 runs (97 to 102 atoms): 1,131 to 2,130 s each on 16 vCPUs (AMD EPYC, Intel Xeon).", "r²SCAN+rVV10 force constants in VASP, 4 runs (97 to 102 atoms): 578 to 878 s each on 16 vCPUs (AMD EPYC, Intel Xeon).", "r²SCAN+rVV10 elastic constants in VASP, 5 runs (97 to 102 atoms): 1,056 to 2,613 s each on 16 vCPUs (AMD EPYC, Intel Xeon).", "HSE06 levels in VASP, 4 runs (97 to 102 atoms): 162 to 245 s each on 16 vCPUs (AMD EPYC, Intel Xeon).", "r²SCAN optical spectrum in VASP, 4 runs (97 to 102 atoms): 640 to 1,044 s each on 16 vCPUs (AMD EPYC).", "r²SCAN+rVV10 elastic constants in VASP, with no result: 1,344 s on 16 vCPUs (Intel Xeon)."]}